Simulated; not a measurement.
{"formula": "Cs6BaBr8", "space_group": "R-3", "property": "refractive index and optical absorption", "method": {"name": "r²SCAN+rVV10 by independent particles, moved to HSE06's gap, without excitons, local fields, phonons or spin–orbit coupling", "program": "dft", "known_error": "In our tests on 54 crystals with direct gaps over 1.2 eV, it missed the refractive index measured below the gap by 3% on average, while Abbe numbers were about a quarter too high, and absorption near the edge was often only half the measured."}, "notes": ["The onsets rest on HSE06's gap, which is too narrow in such halides, and leave out excitons, which lower a real edge and so take back part of that error. In our tests on five, that gap lay from 1.5 eV under the measured edge of absorption to 0.3 above it.", "The remaining notes are on the crystal's structure and ground state.", "The gap of a halide in r²SCAN+rVV10 is typically 25 to 35% too narrow, by our tests."], "caution": "Some of these results are doubtful; see the notes after them.", "structure": {"cell": {"a": 10.485, "c": 21.04}, "sites": [["Cs", "18f", 0.0146, 0.4063, 0.9193], ["Ba", "3a", 0, 0, 0], ["Br", "6c", 0, 0, 0.3418], ["Br", "18f", 0.0075, 0.2565, 0.0844]], "relaxed_in": "r²SCAN+rVV10", "starting_structure": "a calculated one from the Alexandria database"}, "values": {"refractive_index_at_long_wavelengths": 1.66, "electronic_permittivity": 2.76, "refractive_index_at_589_nm": 1.69, "birefringence_at_long_wavelengths": 0.001, "birefringence_at_589_nm": 0.001, "abbe_number": 37, "onset_of_direct_absorption_at_1_per_μm_eV": 5.44, "onset_above_band_gap_eV": 0.07, "onset_of_direct_absorption_at_10_per_μm_eV": 6.09, "direct_absorption_at_589_nm_per_μm": 0, "efficiency_of_an_ideal_solar_cell_0.5_μm_thick_by_direct_absorption_percent": 0.0}, "ground_state": {"method": "r²SCAN+rVV10", "program": "dft", "energy_above_hull_meV_per_atom": 52, "magnetic_order": "none"}, "notes_on_the_results": {"notes": ["Every transition is moved up by 0.68 eV, which makes the least direct gap 5.40 eV, as in HSE06. The band gap in HSE06 is 5.37 eV, and without phonons nothing is absorbed between the two.", "The transition across r²SCAN+rVV10's least direct gap, at Γ, is allowed: its Kane energy 2|p|²/m is 2.74 eV, as a mean over polarisations (4.1 across c and 0.00 along c). That is summed over the 2 transitions within about 0.03 eV of the lowest.", "Some polarisation reaches 1 per μm at 5.42 eV, and at 5.61 eV all of them do, a spread of 0.19 eV. By axis, it is first reached at 5.42 eV across c and 5.61 eV along c.", "Up to 12 eV, the mean ε₂, smoothed by 0.1 eV, has peaks of 3.1 at 7.2 eV and 4.1 at 8.0 eV.", "Spin–orbit coupling, which is left out, narrows the least direct gap by 0.18 eV, and may move the onsets by as much."]}, "run_times": {"this_property": ["HSE06 single point with band energies (15 atoms, 9 k-points, bands at 3 k-points): 24 s on 16 vCPUs (Intel Xeon).", "r²SCAN+rVV10 single point with independent-particle optics (15 atoms, 3×3×3 k-mesh, 175 bands, k·p interpolation between the k-points): 86 s on 4 vCPUs (Intel Xeon).", "r²SCAN+rVV10 single point with independent-particle optics (15 atoms, 3×3×3 k-mesh, 1 k-point for the optics, 62 empty bands): 60 s on 4 vCPUs (Intel Xeon).", "Together these used 16 vCPU-minutes."]}}